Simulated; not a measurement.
{"formula": "In7Sn3Bi2", "space_group": "P2/m", "property": "optical response and colour of a metal", "method": {"name": "r²SCAN", "program": "dft", "known_error": "In our tests on 21 metals, its reflectance near 633 nm missed the measured one by 4 percentage points in the median, but by 19 to 28 in copper, TiN and AuAl₂, and in an earlier test by 38 in VN."}, "notes": ["The spectrum is that of independent particles, without local fields or spin–orbit coupling. The free electrons' damping isn't calculated, but taken as 0.1 eV. The transitions between bands are smeared by 0.1 eV, and their lifetimes, which would smooth peaks and dips, are left out.", "A reflectance is a flat surface's at normal incidence, and the colour is that of its mirror reflection in daylight. They and ε are means over polarisations. The film is free-standing and has that mean ε, and the sunlight is AM1.5G. The sphere is far smaller than the wavelength, and a value for a range is a mean over photon energy.", "The lowest plasmon is taken as the first energy at which ε₁ rises through zero with an ε₂ under 2, or under 5 if that zero is sharp. The strongest peak of energy loss can lie far higher. Over 8 eV ε₁ often grazes zero, so the plasmon can be many eV wide, and another zero could have counted. Its energy hasn't been tested against measurement.", "The remaining notes are on the crystal's structure and ground state.", "r²SCAN puts grey tin, the reference for Sn, about 0.1 eV per atom too far below white tin, the metal (against the real difference in Mehl et al., arXiv:2010.07168). So a metal's formation energy can be about 0.1 eV too high for each Sn atom, as our fit to measured intermetallics also finds, with a wide scatter. That changes its energy above the hull only where elemental Sn is a competing phase."], "caution": "The crystal's structure or ground state is in some doubt; see the notes after the results.", "values": {"unscreened_plasma_energy_of_free_electrons_eV": 6.99, "least_unscreened_plasma_energy_over_polarisations_eV": 6.79, "polarisation_of_plasmon_and_onset": "none, as they are those of the mean ε", "lowest_plasmon_eV": 11.98, "interband_onset_eV": null, "reflectance_percent": {"450 nm": 83, "550 nm": 84, "633 nm": 84, "650 nm": 84}, "permittivity_at_633_nm": {"ε1": -34, "ε2": 22}, "interband_ε2": {"0.5 eV": 170, "0.75 eV": 98, "1 eV": 72, "1.25 eV": 50, "1.5 eV": 34, "2 eV": 21, "3 eV": 8.0, "5 eV": 1.7}, "plasmonic_quality_−ε1/ε2_at_633_nm": 1.5, "colour_CIELAB": {"L*": 93, "a*": 0, "b*": 0, "C*": 1}, "sunlight_absorbed_by_an_opaque_piece_percent": 15, "daylight_through_a_10_nm_film_percent": 14, "width_of_hyperbolic_range_eV": 0.0, "absorption_of_a_small_sphere_in_water_um2_per_um3": {"400 to 700 nm": 6.2, "700 to 1350 nm": 1.4}, "mean_interband_ε2_from_800_to_2500_nm": 77}, "structure": {"cell": {"a": 5.904, "b": 3.243, "c": 17.704, "beta": 87.72}, "sites": [["In", "1a", 0, 0, 0], ["In", "2n", 0.2133, -0.5, 0.8455], ["In", "2m", 0.2848, 0, 0.1558], ["In", "2n", 0.2516, 0.5, 0.4853], ["Sn", "1e", 0.5, 0.5, 0], ["Sn", "2m", 0.2678, 0, 0.3296], ["Bi", "2n", 0.233, 0.5, 0.6691]], "relaxed_in": "r²SCAN", "starting_structure": "a calculated one from the Alexandria database"}, "ground_state": {"method": "r²SCAN", "program": "dft", "energy_above_hull_meV_per_atom": 103, "magnetic_order": "none"}, "notes_on_the_results": {"notes": ["The free electrons' plasma energy is 6.99 eV (7.1 along b, 7.1 at 6° from a and 6.8 nearly perpendicular to the ab plane). With the transitions between bands, the lowest plasmon lies at 11.98 eV, where the mean ε₁ rises through zero and ε₂, with the free electrons' part, is 0.26.", "The mean ε₂ of the transitions between bands is already over 1 at 0.3 eV, the lowest energy that is looked at, so no onset is given. A clear window, in which it stays under 1 just above the plasmon, is looked for only where the plasmon lies under 5 eV.", "The absorption of a small sphere of it in water has no strong, clear peak between 0.5 and 5 eV, but rises to 100 μm² per μm³ by 5 eV. The sphere's plasmon needs ε₁ near −3.5 and a small ε₂.", "The remaining notes are on the crystal's structure and ground state.", "Started from a learned potential's guess instead, DFT relaxes the crystal into another form, with space group P2/m and 28.37 Å³ per atom, which is 4 meV per atom lower."]}, "run_times": {"this_property": ["r²SCAN single point with independent-particle optics (12 atoms, 168 k-points, 84-point k-mesh for the optics, 177 bands, k·p interpolation between the k-points): 73 s on 16 vCPUs (AMD EPYC)."]}}